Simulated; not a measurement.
{"formula": "MoCo3", "space_group": "P6_3/mmc", "property": "Raman spectrum", "method": {"name": "harmonic modes at Γ, from force constants by displacements in r²SCAN", "program": "The DFT code, with our own scripts for the modes and their symmetries", "known_error": "In our tests on 8 metals, half of 23 measured Raman lines were met within 2.1%, but three were 13 to 15% off."}, "notes": ["The lines' areas aren't calculated.", "The magnetic order has less symmetry than the atoms, and the modes are averaged over its domains, so any splitting that it causes is left out.", "Scattering by magnons is left out.", "The k-points can move a metal's low modes far: in our tests a denser mesh raised one by half in one metal, and made a large imaginary one real in another.", "The remaining notes are on the crystal's structure and ground state.", "r²SCAN puts the magnetic metals Cr, Fe and Co too low in energy beside many of their compounds, so one that has been made can seem unstable, most of all where that element is among its competing phases.", "A non-collinear magnetic order, of which none was calculated, may be lower.", "r²SCAN can give a metal moments that are too large, or that the real one lacks, and can choose the wrong order."], "caution": "Some of these results are doubtful; see the notes after them.", "structure": {"cell": {"a": 5.076, "c": 4.132}, "sites": [["Mo", "2c", "1/3", "2/3", 0.25], ["Co", "6h", 0.8374, 0.6748, 0.25]], "relaxed_in": "r²SCAN", "starting_structure": "a measured one from the Crystallography Open Database"}, "values": {"lines_allowed_by_symmetry": 5, "strongest_line_cm-1": null, "strongest_line_percent_of_area": null, "strongest_line_efficiency_1e-9_per_cm_per_sr": null, "total_efficiency_1e-9_per_cm_per_sr": null, "lines": [{"frequency_cm-1": 131, "symmetry": "E2g", "kinetic_energy_and_motion": "Mo 80%, Co 20%"}, {"frequency_cm-1": 179, "symmetry": "E2g", "kinetic_energy_and_motion": "Co 95%"}, {"frequency_cm-1": 199, "symmetry": "E1g", "kinetic_energy_and_motion": "Co 100%"}, {"frequency_cm-1": 270, "symmetry": "E2g", "kinetic_energy_and_motion": "Co 85%, Mo 15%"}, {"frequency_cm-1": 286, "symmetry": "A1g", "kinetic_energy_and_motion": "Co 100%"}], "optical_modes_by_where_symmetry_allows_them": {"Raman": "A1g + E1g + 3E2g", "infrared": "A2u + 2E1u", "neither Raman nor infrared": "A2g + 2B1g + B1u + B2u + E2u"}}, "ground_state": {"method": "r²SCAN", "program": "dft", "energy_above_hull_meV_per_atom": 102, "magnetic_order": "antiferromagnetic"}, "notes_on_the_results": {"notes": ["In r²SCAN the crystal has no gap, so any laser would be in resonance.", "A separate calculation of its harmonic spectrum, by frozen waves, found no imaginary mode at its own wavevectors.", "The remaining notes are on the crystal's structure and ground state.", "In its magnetic order, a distortion strains the crystal by up to 0.9% and shifts atoms by up to 0.01 Å, which is averaged out in the structure that is given."]}, "run_times": {"this_property": ["r²SCAN finite-difference Γ-point phonons with their ground state (16 atoms, 448 k-points, spin-polarised): 23 min on 16 vCPUs (AMD EPYC)."]}}